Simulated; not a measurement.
{"material": "amorphous SiO₂/largely crystalline HfO₂ with an oxide layer of 75% Ti and 25% Mo", "family": "dipole layers between amorphous silica and largely crystalline hafnia", "design": {"dopant": "Ti", "codopant": "Mo", "share": 25}, "added_cations_1e14_per_cm2": {"Mo": 1.81, "Ti": 5.44}, "method": "Learned potentials made this structure. NEP89 quenched the two films, and PET-MAD relaxed them, and then, with every mass set to 25 u, melted the middle of the stack at 5000 K, held it at 3200 K for 4.5 ps, cooled it to 1400 K in 9 ps and then to 100 K, and relaxed it. r²SCAN at 500 eV (PAW, Γ point, dipole correction) then relaxed it for up to 12 steps, towards 0.12 eV/Å. Atoms tagged 0 stayed where the potentials put them, and those tagged 2 moved as one body. The undoped stacks' and crystalline oxides' values were calculated beforehand in the DFT code, with the same PAW files. A threshold shift is the vacuum step of a blank, which is the same stack with a layer of HfO₂, less this stack's.", "check_against_measurements": "This method missed its check: for six elements, differences between mean shifts were 0.32 V off, where 0.25 was allowed and predicting no change gives 0.44. That supports a large change's direction, and not its size. The other quantities are unchecked. No measured shift was compared for Mo. Measured with Ti alone, in other stacks: about +0.25 V for 1 nm of its oxide (Maeng et al., Applied Physics Letters 96, 082905, 2010).", "limits": "There is no silicon channel, gate metal or fixed charge, and the layer was put at the interface by hand. The potentials have no explicit long-range electrostatics. PET-MAD's energies favour large dipoles more than r²SCAN's do, so it probably exaggerates differences between layers. The slab's free faces can set its gap. The melt's height is fixed by an assumed volume for each oxide, which the added thickness mostly repeats.", "note": "This is one small glass. Its step scatters from glass to glass by 0.6 to 1.2 V, depending on the layer, so only the mean of many is a prediction. A state's shares are as the DFT code divides it among the atoms, and another division would give other shares.", "zero_of_the_shifts": "The blank only adds HfO₂ to HfO₂, which should shift nothing, yet its vacuum step lies 0.26 ± 0.05 V from that of the stack with no layer, for an unknown cause. So the zero of these shifts is unsure by about that much, and those from the blank were mostly more negative than the measured ones. This layer's mean shift is negative from the blank and positive from the stack with no layer, so the calculation doesn't show which way it moves a threshold.", "threshold_shift_of_all_cells_V": {"mean": -0.128, "standard_error": 0.061, "cells": 125, "mean_from_the_stack_with_no_layer": 0.131}, "r2SCAN": {"vacuum_step_hafnia_less_silica_eV": -0.842, "slab_gap_eV": 2.383, "highest_filled_state_shares": {"O": 0.94, "Si": 0.0, "Hf": 0.04, "Ti": 0.01, "Mo": 0.0}, "lowest_empty_state_shares": {"O": 0.35, "Si": 0.0, "Hf": 0.02, "Ti": 0.05, "Mo": 0.57}, "threshold_shift_V": -0.848, "largest_force_left_eV_per_angstrom": 0.063, "dopants": {"Mo": {"effective_coordination_number": 4.01, "oxygen_bond_angstrom": 1.809, "share_of_its_oxygens_on_Si": 0.3, "share_of_its_oxygens_on_Hf": 0.4}, "Ti": {"effective_coordination_number": 4.47, "oxygen_bond_angstrom": 1.875, "share_of_its_oxygens_on_Si": 0.19, "share_of_its_oxygens_on_Hf": 0.69}}, "Si_O_Si_bridges": 43, "oxygens_on_one_Si": 9, "O_O_bonds": 0}, "structure_from_the_learned_potentials": {"cell_angstrom": [10.5, 10.5, 29.0], "elements": "O O O O O O O O O Si O O Si Si O Si Si Si O O O O O O O Si O O O O O Si O O O O O O O O O O Si Si Si O Si O O O Si O O O Si Si O O Si Si Si O Si O Si Si O O Si O Si Si O Hf O O O O O O O Hf Hf O O O Hf Hf O Hf O O O Hf Hf O Hf O O O Hf O O O O O O Hf O O O O Hf O O Hf O Hf Hf O O O O Hf O Hf O O O O O Hf O Hf Hf O Hf Hf O Hf O Hf O O O O O O O O Ti O O O O Mo O Mo Ti O Ti O Ti O O O Ti O Ti O", "tags": "10010001001010111010110111011000110111100011001000000010111011111011000022212112122111212112221111111212121121222111112212211211122222122122212211111111111111111111111111", "positions_angstrom": [[3.994, 2.551, 9.326], [7.977, 2.748, 6.69], [0.426, 9.484, 7.273], [2.589, 10.265, 11.651], [2.584, 2.646, 5.563], [4.185, 0.449, 6.024], [9.515, 9.741, 5.086], [1.696, 5.721, 9.75], [2.039, 4.202, 7.589], [7.746, 1.691, 7.886], [0.069, 0.065, 11.868], [6.371, 1.012, 7.429], [2.659, 1.873, 9.095], [0.568, 9.525, 5.646], [9.975, 3.684, 13.733], [5.423, 5.403, 9.436], [1.442, 6.108, 11.305], [9.56, 9.828, 8.06], [6.144, 9.569, 10.312], [1.297, 8.131, 5.149], [8.458, 6.222, 9.941], [5.864, 1.636, 11.246], [8.597, 4.931, 5.449], [8.947, 8.334, 11.635], [7.428, 2.375, 9.334], [6.592, 2.956, 10.628], [0.085, 3.268, 6.061], [8.005, 6.14, 12.552], [5.774, 7.029, 9.602], [8.351, 9.051, 7.305], [9.152, 0.88, 7.89], [5.559, 10.349, 6.682], [10.474, 2.154, 16.645], [10.381, 6.13, 11.618], [2.138, 6.81, 7.325], [1.504, 1.582, 10.169], [9.792, 9.49, 9.592], [7.734, 8.816, 16.866], [1.997, 4.94, 12.288], [9.245, 4.48, 8.033], [2.243, 1.184, 7.715], [7.773, 6.522, 7.4], [8.93, 6.746, 11.393], [3.133, 8.751, 11.541], [9.147, 3.828, 6.524], [1.614, 5.299, 5.266], [4.933, 9.622, 13.799], [8.038, 7.598, 5.063], [1.598, 0.23, 5.313], [6.657, 4.666, 8.66], [1.607, 3.85, 6.071], [4.051, 5.562, 8.583], [10.165, 6.702, 6.429], [6.602, 9.758, 5.542], [6.531, 0.167, 11.438], [1.216, 6.734, 5.99], [1.618, 2.041, 12.788], [5.548, 8.984, 15.178], [5.244, 8.591, 9.392], [2.69, 1.112, 6.146], [6.89, 5.924, 13.67], [2.03, 7.575, 11.643], [9.364, 9.802, 11.122], [3.757, 8.602, 10.046], [1.445, 0.89, 11.672], [8.066, 5.465, 8.58], [5.597, 4.318, 10.707], [8.132, 0.31, 11.286], [8.619, 6.443, 6.027], [5.19, 9.317, 7.914], [2.451, 5.576, 8.337], [8.099, 9.102, 5.693], [5.564, 3.841, 22.119], [4.094, 7.341, 23.507], [2.799, 2.094, 23.882], [5.298, 7.882, 17.744], [5.241, 9.091, 23.932], [6.926, 5.541, 20.327], [9.96, 4.04, 18.326], [8.094, 3.842, 21.929], [7.159, 3.579, 18.32], [6.681, 5.591, 22.41], [1.43, 2.094, 22.407], [4.207, 1.996, 19.5], [7.656, 6.232, 17.754], [10.38, 8.72, 16.59], [1.431, 9.093, 22.404], [0.362, 2.108, 18.593], [10.492, 2.091, 23.933], [2.997, 0.24, 19.804], [3.926, 0.266, 14.313], [2.8, 9.096, 23.879], [2.798, 5.597, 23.881], [4.094, 0.341, 23.509], [8.454, 4.064, 19.808], [1.61, 7.709, 18.307], [3.013, 3.887, 19.835], [4.906, 5.4, 15.749], [1.684, 2.097, 20.287], [7.175, 9.093, 20.206], [3.245, 3.902, 16.409], [2.844, 7.343, 21.922], [4.22, 5.399, 19.419], [5.239, 5.59, 23.932], [2.863, 6.036, 17.106], [8.049, 5.594, 23.886], [6.78, 0.578, 18.15], [8.05, 0.451, 19.784], [0.314, 3.843, 22.12], [9.412, 5.914, 20.079], [0.315, 7.343, 22.119], [10.493, 9.093, 23.932], [9.345, 7.342, 23.512], [9.561, 8.204, 19.036], [6.78, 2.029, 20.261], [6.688, 4.798, 16.701], [9.7, 0.256, 18.571], [3.693, 7.159, 18.688], [4.093, 3.84, 23.51], [8.094, 0.342, 21.928], [1.182, 9.176, 20.293], [8.05, 2.094, 23.887], [8.096, 7.341, 21.928], [10.081, 4.006, 16.32], [1.639, 5.498, 20.278], [6.682, 2.093, 22.412], [10.159, 6.299, 16.128], [3.808, 9.004, 19.611], [8.03, 1.651, 13.999], [2.844, 0.343, 21.923], [5.566, 0.343, 22.12], [9.347, 0.341, 23.511], [0.316, 0.342, 22.116], [1.429, 5.594, 22.406], [7.821, 7.191, 19.602], [5.241, 2.092, 23.937], [6.682, 9.092, 22.409], [1.604, 7.294, 16.147], [5.568, 7.342, 22.119], [9.344, 3.842, 23.514], [8.05, 9.095, 23.885], [0.519, 7.15, 19.953], [2.842, 3.843, 21.926], [10.491, 5.593, 23.934], [2.131, 3.512, 18.099], [1.74, 0.35, 18.203], [7.402, 6.384, 15.166], [9.326, 2.207, 19.987], [1.36, 4.327, 15.366], [8.177, 3.844, 15.713], [3.145, 0.31, 15.97], [6.172, 10.163, 12.917], [6.691, 4.298, 13.822], [2.64, 6.783, 14.49], [2.704, 2.031, 15.947], [8.245, 3.238, 13.536], [4.542, 0.186, 17.166], [8.794, 7.674, 15.956], [1.71, 3.69, 13.592], [7.851, 3.272, 11.714], [4.054, 5.775, 14.188], [2.367, 9.12, 16.061], [5.863, 9.372, 16.94], [5.084, 3.276, 17.146], [4.145, 8.614, 12.785], [8.956, 8.316, 14.422], [5.834, 2.132, 18.521], [3.472, 3.974, 14.175], [0.408, 9.439, 18.219], [5.456, 6.467, 13.225]]}, "structure_after_r2SCAN": {"cell_angstrom": [10.5, 10.5, 29.0], "elements": "O O O O O O O O O Si O O Si Si O Si Si Si O O O O O O O Si O O O O O Si O O O O O O O O O O Si Si Si O Si O O O Si O O O Si Si O O Si Si Si O Si O Si Si O O Si O Si Si O Hf O O O O O O O Hf Hf O O O Hf Hf O Hf O O O Hf Hf O Hf O O O Hf O O O O O O Hf O O O O Hf O O Hf O Hf Hf O O O O Hf O Hf O O O O O Hf O Hf Hf O Hf Hf O Hf O Hf O O O O O O O O Ti O O O O Mo O Mo Ti O Ti O Ti O O O Ti O Ti O", "tags": "10010001001010111010110111011000110111100011001000000010111011111011000022212112122111212112221111111212121121222111112212211211122222122122212211111111111111111111111111", "positions_angstrom": [[3.89, 2.562, 9.418], [7.977, 2.748, 6.69], [0.426, 9.484, 7.273], [2.543, 10.148, 11.569], [2.584, 2.646, 5.563], [4.185, 0.449, 6.024], [9.515, 9.741, 5.086], [1.641, 5.689, 9.719], [2.039, 4.202, 7.589], [7.746, 1.691, 7.886], [0.014, -0.065, 11.873], [6.371, 1.012, 7.429], [2.59, 1.842, 9.126], [0.568, 9.525, 5.646], [9.92, 3.511, 13.628], [5.421, 5.393, 9.436], [1.397, 6.012, 11.288], [9.56, 9.828, 8.06], [6.032, 9.55, 10.328], [1.297, 8.131, 5.149], [8.46, 6.194, 9.944], [5.84, 1.61, 11.243], [8.597, 4.931, 5.449], [8.899, 8.248, 11.645], [7.402, 2.363, 9.323], [6.563, 2.927, 10.619], [0.085, 3.268, 6.061], [7.92, 6.024, 12.529], [5.784, 7.015, 9.587], [8.351, 9.051, 7.305], [9.152, 0.88, 7.89], [5.559, 10.349, 6.682], [10.321, 1.849, 16.494], [10.344, 6.042, 11.664], [2.138, 6.81, 7.325], [1.407, 1.477, 10.144], [9.751, 9.427, 9.582], [7.566, 8.416, 16.941], [1.98, 4.802, 12.194], [9.245, 4.48, 8.033], [2.243, 1.184, 7.715], [7.773, 6.522, 7.4], [8.892, 6.658, 11.424], [3.097, 8.638, 11.475], [9.147, 3.828, 6.524], [1.614, 5.299, 5.266], [4.893, 9.47, 13.756], [8.038, 7.598, 5.063], [1.598, 0.23, 5.313], [6.657, 4.666, 8.66], [1.607, 3.85, 6.071], [4.051, 5.562, 8.583], [10.165, 6.702, 6.429], [6.602, 9.758, 5.542], [6.474, 0.129, 11.442], [1.216, 6.734, 5.99], [1.565, 1.876, 12.753], [5.51, 8.782, 15.106], [5.204, 8.555, 9.374], [2.69, 1.112, 6.146], [6.768, 5.731, 13.595], [1.992, 7.473, 11.622], [9.301, 9.708, 11.111], [3.695, 8.482, 9.969], [1.381, 0.748, 11.628], [8.066, 5.465, 8.58], [5.572, 4.294, 10.689], [8.074, 0.224, 11.242], [8.619, 6.443, 6.027], [5.19, 9.317, 7.914], [2.451, 5.576, 8.337], [8.099, 9.102, 5.693], [5.417, 3.457, 21.962], [3.948, 6.958, 23.35], [2.652, 1.711, 23.725], [5.115, 7.524, 17.602], [5.094, 8.707, 23.775], [6.777, 5.17, 20.17], [9.825, 3.709, 18.202], [7.947, 3.459, 21.772], [7.026, 3.196, 18.148], [6.534, 5.207, 22.253], [1.283, 1.71, 22.25], [4.065, 1.665, 19.353], [7.539, 5.834, 17.649], [10.232, 8.39, 16.511], [1.284, 8.709, 22.247], [0.2, 1.761, 18.445], [10.345, 1.707, 23.776], [2.882, -0.105, 19.638], [3.833, 0.047, 14.299], [2.653, 8.712, 23.722], [2.651, 5.213, 23.724], [3.947, -0.043, 23.352], [8.294, 3.717, 19.657], [1.433, 7.325, 18.166], [2.868, 3.519, 19.694], [4.779, 5.115, 15.656], [1.532, 1.723, 20.126], [6.993, 8.735, 20.054], [3.12, 3.585, 16.301], [2.698, 6.959, 21.765], [4.097, 4.992, 19.217], [5.092, 5.207, 23.775], [2.725, 5.722, 16.964], [7.902, 5.21, 23.729], [6.641, 0.224, 17.974], [7.895, 0.081, 19.629], [0.167, 3.46, 21.963], [9.264, 5.54, 19.948], [0.168, 6.96, 21.962], [10.346, 8.709, 23.775], [9.198, 6.959, 23.355], [9.403, 7.846, 18.939], [6.615, 1.636, 20.099], [6.55, 4.47, 16.56], [9.552, -0.099, 18.436], [3.533, 6.773, 18.558], [3.946, 3.456, 23.353], [7.948, -0.041, 21.77], [1.015, 8.822, 20.124], [7.904, 1.711, 23.73], [7.949, 6.958, 21.771], [9.979, 3.714, 16.212], [1.518, 5.13, 20.118], [6.535, 1.709, 22.255], [10.004, 5.992, 15.952], [3.63, 8.635, 19.479], [7.964, 1.449, 13.81], [2.697, -0.041, 21.766], [5.419, -0.041, 21.963], [9.2, -0.042, 23.354], [0.169, -0.041, 21.959], [1.283, 5.21, 22.249], [7.668, 6.843, 19.467], [5.094, 1.708, 23.78], [6.535, 8.708, 22.252], [1.441, 6.974, 16.02], [5.421, 6.958, 21.962], [9.197, 3.458, 23.356], [7.903, 8.711, 23.728], [0.357, 6.755, 19.807], [2.695, 3.459, 21.768], [10.345, 5.209, 23.777], [1.966, 3.198, 17.967], [1.592, 0.003, 18.058], [7.264, 6.115, 15.115], [9.151, 1.849, 19.82], [1.259, 4.053, 15.286], [8.079, 3.555, 15.556], [2.98, -0.007, 15.92], [6.113, 10.112, 12.916], [6.565, 4.107, 13.716], [2.52, 6.481, 14.378], [2.562, 1.716, 15.896], [8.181, 3.07, 13.492], [4.329, -0.178, 17.174], [8.647, 7.404, 15.908], [1.609, 3.535, 13.493], [7.832, 3.234, 11.665], [3.956, 5.506, 14.087], [2.218, 8.789, 15.925], [5.714, 9.063, 16.908], [4.966, 2.926, 16.973], [4.143, 8.496, 12.684], [8.689, 8.135, 14.409], [5.687, 1.784, 18.36], [3.362, 3.694, 14.09], [0.288, 9.095, 18.16], [5.339, 6.288, 13.155]]}, "run_times": ["melt and quench of 2 cells with the learned potential PET-MAD, 64 runs (170 atoms): 2,052 to 5,872 s each on 4 vCPUs (AMD EPYC, Intel Xeon).", "r²SCAN relaxation, 127 runs (170 atoms): 117 to 719 s each on 16 vCPUs (AMD EPYC, Intel Xeon).", "HSE06 single point, 4 runs (170 atoms): 478 to 1,026 s each on 16 vCPUs (AMD EPYC, Intel Xeon)."]}